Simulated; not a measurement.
{"material": "amorphous Si₆₈B₂₇Zr₅ oxynitride with 59% N", "nominal_atomic_percent": {"B": 11.06, "N": 34.82, "O": 24.2, "Si": 27.87, "Zr": 2.05}, "how_its_cells_were_made": "The learned potential PET-MAD-S 1.6 cooled 6 melts of about 101 atoms (starting temperature 3800 to 4400 K) at 100 to 120 K/ps, with its pressure corrected to DFT's, to 45% of their starting temperature, and then to 300 K in a few ps. VASP, in r²SCAN+rVV10 without spin, then relaxed each glass's atoms and volume at 0 K. Springs kept the hot anions from pairing. So fast a quench leaves more disorder than a real glass has, and the composition may really crystallise or unmix.", "caution": "Some of these results are doubtful; see the notes after them.", "cell": "Number 6 of 6. One cell's values scatter about the glass's.", "atoms_in_the_cell": {"B": 11, "N": 35, "O": 24, "Si": 28, "Zr": 2}, "structure": {"method": "A learned potential's quench, last relaxed in r²SCAN+rVV10 by our DFT code.", "cubic_cell_side_angstrom": 10.4, "positions_angstrom": {"B": [[5.33, 6.05, 1.29], [5.8, 3.73, 0.42], [7.71, 3.39, 2.4], [1.92, 0.51, 8.92], [8.46, 1.39, 3.39], [6.31, 4.97, 6.85], [1.88, 1.94, 6.9], [1.45, 3.54, 0.4], [4.0, 1.22, 4.26], [2.28, 6.58, 8.1], [1.47, 2.01, 4.44]], "N": [[1.14, 2.46, 5.75], [0.89, 4.92, 7.17], [4.27, 0.91, 1.25], [9.21, 0.06, 7.92], [2.55, 0.86, 4.29], [7.5, 6.28, 4.3], [0.94, 5.49, 2.5], [7.58, 8.88, 3.65], [6.1, 10.17, 6.02], [5.23, 0.3, 3.77], [5.66, 4.34, 7.96], [3.95, 6.5, 1.78], [9.42, 3.05, 7.58], [5.46, 2.6, 9.92], [1.06, 9.81, 9.37], [1.05, 6.46, 7.24], [1.6, 0.73, 7.53], [6.73, 6.41, 1.67], [9.18, 1.15, 2.06], [7.46, 2.43, 3.41], [7.0, 3.72, 1.19], [9.34, 5.61, 0.24], [4.56, 2.48, 4.68], [5.15, 4.98, 0.24], [0.78, 2.66, 3.3], [6.97, 1.62, 7.59], [2.35, 4.46, 0.41], [2.76, 1.18, 9.81], [3.19, 5.48, 8.18], [6.97, 8.88, 8.29], [2.95, 9.0, 0.65], [6.1, 6.38, 6.65], [8.83, 4.32, 2.45], [9.7, 4.34, 4.89], [8.55, 0.68, 4.63]], "O": [[7.07, 4.19, 5.96], [6.78, 0.54, 1.29], [2.76, 2.83, 7.52], [8.84, 5.94, 6.68], [0.86, 7.4, 0.53], [9.56, 7.95, 8.69], [9.57, 8.32, 5.49], [5.12, 5.24, 4.36], [5.27, 7.92, 4.56], [3.27, 4.14, 2.96], [5.01, 0.3, 8.73], [1.44, 0.54, 1.76], [9.24, 7.25, 2.36], [1.85, 8.58, 5.41], [2.44, 7.69, 8.81], [5.24, 8.86, 1.92], [8.4, 1.73, 9.83], [0.5, 2.66, 0.56], [7.54, 6.25, 8.88], [5.11, 7.01, 9.01], [3.02, 4.63, 5.56], [0.26, 9.71, 3.72], [2.87, 8.75, 3.18], [8.59, 9.61, 0.07]], "Si": [[8.72, 1.69, 8.2], [10.31, 6.43, 1.41], [1.87, 9.6, 4.11], [7.69, 7.28, 2.93], [2.74, 0.27, 0.88], [10.34, 3.63, 6.31], [9.13, 9.48, 4.37], [0.58, 8.1, 6.33], [4.46, 1.25, 9.96], [5.92, 6.5, 4.96], [8.33, 5.25, 5.34], [10.33, 4.24, 3.3], [7.98, 5.17, 1.16], [0.41, 9.87, 7.76], [5.46, 0.07, 2.07], [6.11, 2.81, 8.42], [6.21, 10.31, 7.66], [6.48, 7.23, 8.17], [2.63, 5.21, 1.9], [4.67, 5.44, 9.05], [1.74, 8.43, 10.06], [8.55, 9.17, 8.9], [8.27, 0.68, 0.7], [2.55, 4.38, 7.07], [3.74, 8.19, 1.92], [6.08, 9.35, 4.55], [4.01, 4.07, 4.39], [0.36, 1.72, 1.95]], "Zr": [[6.61, 1.78, 5.15], [9.53, 5.92, 8.54]]}}, "density": {"method": "The volume that VASP's r²SCAN+rVV10 gave after the learned potential's quench.", "known_error": "It was 4% from the measured density (root mean square) in 45 oxide glasses and dense films.", "g_per_cm3": 2.9}, "thermal_conductivity": {"method": "Calculated by the harmonic theory of Allen and Feldman, in r²SCAN+rVV10 without spin, by our plane-wave PAW DFT code. That relaxed the cell's atoms again at its volume, to 0.003 eV/Å, and found its force constants by perturbation theory, at 500 eV and Γ. They were interpolated to 4×4×4 wavevectors, with the long-ranged forces of the Born charges. A mode's diffusivity sums its couplings to the others by the heat flux, and we gave that sum's delta function a Gaussian's standard deviation of 1.8 meV, which is four spacings of the lower half of the modes. The modes have Bose–Einstein statistics, and the structure is frozen at every temperature. Anharmonicity, the long free paths of sound waves, any electrons' heat and a film's interfaces are left out.", "known_error": "It usually reads low, and it failed its check on films. For about 55 bulk oxide glasses at room temperature, it gave a median 0.8 of the measured value, and 0.65 to 1.1 for eight in ten. About a quarter of those were measured as diffusivities, which we multiplied by our own heat capacities. For 19 oxide and nitride films the median was 0.8 too, but that range was 0.5 to 1.6, and it predicted the changes between one laboratory's films no better than assuming none. In–Zn and In–Ga–Zn oxides read 0.45 to 0.75, and no oxide of Hf or Zr could be checked. Other temperatures are nearly unchecked, and the cold values can be much lower still, as Si₃N₄'s was at 100 K.", "at_300_k_w_per_m_k": 1.05, "along_x_y_and_z_at_300_k_w_per_m_k": [1.07, 1.06, 1.03], "by_temperature_w_per_m_k": {"100 K": 0.411, "150 K": 0.638, "200 K": 0.814, "250 K": 0.949, "300 K": 1.05, "400 K": 1.2, "500 K": 1.29, "600 K": 1.35}}, "dielectric_response": {"method": "Perturbation theory in r²SCAN+rVV10 by our DFT code, on a shifted 2×2×2 mesh, with the ions' part from the harmonic modes at Γ. One soft mode can dominate that part in a cell.", "known_error": "These weren't themselves checked against measurements. In 356 oxide cells both constants were a median 2% above those of a method in VASP, whose static constant erred by about 25% against measured oxides. That one was 1.6 to 1.8 times too high for five of nine films with much La or Zr, and only 0.4 to 0.6 of the four highest measured constants, those of Nb₂O₅, SrTa₂O₆, LaLuO₃ and a bismuth borate.", "electronic_dielectric_constant": 3.56, "static_dielectric_constant": 7.2, "mean_born_charges_e": {"B": 2.04, "N": -2.22, "O": -1.96, "Si": 3.33, "Zr": 4.52}}, "notes_on_the_results": {"caution": ["In this cell, as last relaxed in r²SCAN+rVV10 by our DFT code, boron has only two neighbours within 2 Å at 1 of 11 sites. The learned potential's fast quench often leaves such atoms, which a real glass needn't have. In r²SCAN+rVV10, cells with them typically have a harmonic mode at 1,800 to 2,100 cm⁻¹, which cells without them lack."]}, "run_times": ["r²SCAN+rVV10 relaxation, perturbation theory with a field and Allen–Feldman sums in our DFT code (100 atoms): 332 s on 16 vCPUs (AMD EPYC)."]}